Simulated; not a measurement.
{"formula": "Sr2PdGa3", "space_group": "Pmm2", "property": "electric field gradients and quadrupole couplings", "method": {"name": "r²SCAN", "program": "our DFT code", "known_error": "In our tests on 74 crystals, 83 quadrupole couplings of various elements lay typically 10% from the measured ones, and within 25% four times in five, though small ones can be far off."}, "notes": ["The gradients are for atoms at rest. Vzz is the tensor's principal value of largest size. A coupling is the size of eQVzz/h, for the isotope's tabulated quadrupole moment Q (Stone, IAEA, INDC(NDS)-0833, 2021). A site's number counts its element's sites in the structure's order.", "The gradient at Pd is what is left of large parts that cancel. In our repeats of gradients over 0.3 × 10²¹ V/m² that passed our other checks, our DFT code's and VASP's sizes differed by over a quarter at 3 of 36 sites of Pd and 12 of 55 of Pt."], "caution": "Some of these results are doubtful; see the notes after them.", "values": {"sites": {"Sr1": {"Vzz_1e21_V_per_m2": -2.37, "asymmetry": 0.26, "isotope": "87Sr", "quadrupole_coupling_size_MHz": 17.5, "highest_NQR_line_MHz": 2.9}, "Sr2": {"Vzz_1e21_V_per_m2": -2.88, "asymmetry": 0.02, "isotope": "87Sr", "quadrupole_coupling_size_MHz": 21.2, "highest_NQR_line_MHz": 3.54}, "Pd": {"Vzz_1e21_V_per_m2": 8.19, "asymmetry": 0.53, "isotope": "105Pd", "quadrupole_coupling_size_MHz": 131, "highest_NQR_line_MHz": 37.4}, "Ga1": {"Vzz_1e21_V_per_m2": 6.74, "asymmetry": 0.58, "Vzz_axis": "along a", "isotope": "69Ga", "quadrupole_coupling_size_MHz": 27.9, "highest_NQR_line_MHz": 14.7}, "Ga2": {"Vzz_1e21_V_per_m2": 6.4, "asymmetry": 0.03, "Vzz_axis": "along a", "isotope": "69Ga", "quadrupole_coupling_size_MHz": 26.5, "highest_NQR_line_MHz": 13.2}, "Ga3": {"Vzz_1e21_V_per_m2": -4.55, "asymmetry": 0.59, "Vzz_axis": "along b", "isotope": "69Ga", "quadrupole_coupling_size_MHz": 18.8, "highest_NQR_line_MHz": 9.93}}}, "structure": {"cell": {"a": 4.607, "b": 4.33, "c": 7.571}, "sites": [["Sr", "1a", 0, 0, 0], ["Sr", "1b", 0, 0.5, 0.4903], ["Pd", "1c", 0.5, 0, 0.3276], ["Ga", "1c", 0.5, 0, 0.6626], ["Ga", "1d", 0.5, 0.5, 0.1596], ["Ga", "1d", 0.5, 0.5, 0.8253]], "relaxed_in": "r²SCAN", "starting_structure": "a calculated one from the Alexandria database"}, "ground_state": {"method": "r²SCAN", "program": "our DFT code", "energy_above_hull_meV_per_atom": 41, "magnetic_order": "none"}, "notes_on_the_results": {"notes": ["By Löwdin's projections, Ga1's p orbital along the axis of Vzz holds 0.76 electrons, and the two across it 0.77 each on average; Ga2's p orbital along the axis of Vzz holds 0.74 electrons, and the two across it 0.74 each on average; Ga3's p orbital along the axis of Vzz holds 0.78 electrons, and the two across it 0.77 each on average. These counts move charge from anions to cations, so they compare only between sites with like neighbours, and to about 0.03 electron. In our tests an imbalance of under 0.2 electron followed the gradient poorly.", "At Sr1, Sr2 and Pd, a coarser mesh of k-points may change the gradient by up to a quarter, or by 0.04 × 10²¹ V/m² where it is small."]}, "run_times": {"this_property": ["Our DFT code, r²SCAN single point with electric field gradients (6 atoms, 2,520 k-points): 11 s on 16 vCPUs (AMD EPYC).", "Our DFT code, r²SCAN single point with electric field gradients (6 atoms, 1,200 k-points): 71 s on 4 vCPUs (Intel Xeon).", "Our DFT code, r²SCAN single point (6 atoms, 630 k-points): 22 s on 4 vCPUs (AMD EPYC).", "Together these used 9.1 vCPU-minutes."]}}